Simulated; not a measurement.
{"formula": "Ca4GaSb", "space_group": "Pnma", "property": "refractive index and optical absorption", "method": {"name": "r²SCAN with spin–orbit coupling, by independent particles, with the shift that would give HSE06's gap without the coupling, and without excitons, local fields or phonons", "program": "dft"}, "notes": ["Optical spectrum by independent particles, in the DFT code with r²SCAN and spin–orbit coupling, on the structure that r²SCAN relaxed, without excitons, local fields or phonons. Each transition is smeared by 0.1 eV, which limits how well an onset is placed."], "caution": "Some of these results are doubtful; see the notes after them.", "structure": {"cell": {"a": 8.102, "b": 4.862, "c": 18.623}, "sites": [["Ca", "4c", 0.0118, 0.25, 0.0647], ["Ca", "4c", 0.035, 0.25, 0.7796], ["Ca", "4c", 0.1324, 0.25, 0.354], ["Ca", "4c", 0.1433, 0.25, 0.5576], ["Ga", "4c", 0.2416, 0.25, 0.9341], ["Sb", "4c", 0.2603, 0.25, 0.192]], "relaxed_in": "r²SCAN", "starting_structure": "a guess, made by putting other elements into another crystal's structure, and relaxing or resizing it with learned potentials"}, "values": {"refractive_index_at_589_nm": null, "onset_of_direct_absorption_at_1_per_μm_eV": null}, "ground_state": {"method": "r²SCAN", "program": "dft", "energy_above_hull_meV_per_atom": 0, "magnetic_order": "none"}, "notes_on_the_results": {"notes": ["Since the unshifted direct gap with the coupling is so narrow, none of the figures in these notes is given as a value.", "Every transition is moved up by 0.20 eV, which without the coupling would make the least direct gap 0.34 eV, as in HSE06. The coupling leaves r²SCAN's least direct gap as it is. It leaves r²SCAN's band gap as it is, so the band gap is taken as the 0.29 eV in HSE06.", "Averaged over polarisations, absorption reaches 1 per μm (10⁴ cm⁻¹) at 0.34 eV, which is 0.05 eV above the band gap of 0.29 eV, and 10 per μm at 1.17 eV. At 589 nm (2.10 eV) it is 58 per μm.", "Some polarisation reaches 1 per μm at 0.34 eV, and at 0.89 eV all of them do, a spread of 0.55 eV. By axis, it is first reached at 0.84 eV along a, 0.34 eV along b and 0.89 eV along c.", "Up to 7 eV, the mean ε₂, smoothed by 0.1 eV, has peaks of 9.6 at 0.4 eV and 22 at 1.5 eV.", "With the ions held, the mean permittivity is 21.76 in the static limit, for a long-wave index of 4.67 and a birefringence of 1.486. At 589 nm the mean refractive index is 3.05 (2.69 along a, 2.74 along b and 3.68 along c), with a birefringence of 0.999. That photon's energy lies above the direct gap, so the index there is the real part of a complex one, and can change fast with the wavelength. The mean index doesn't rise from 656 nm to 486, where it is 3.61 and 2.22, so it has no Abbe number.", "Sunlight (AM1.5G) offers 69.0 mA/cm² above the band gap of 0.29 eV, of which a film 500 nm thick on a mirror, with no reflection at its front, absorbs 67.1 by direct transitions. With only the radiative loss of a perfect absorber with that gap, the film's efficiency would be 4.5%.", "Without the coupling, by the same functional and shift, absorption would reach 1 per μm at 0.34 eV, which is 0.05 eV above its band gap of 0.29 eV; the spread between polarisations would be 0.55 eV; at 589 nm the absorption would be 58 per μm and the index 3.05; the film's efficiency would be 4.4%.", "The shift exceeds the unshifted direct gap with the coupling, so the strength of the absorption near the edge is uncertain. With the coupling the unshifted direct gap is under 0.15 eV. In this sum one k-point at so narrow a gap stands for its whole cell of the mesh, or is missed, so the absorption near the edge and the permittivity can be out several times over.", "The remaining notes are on the crystal's structure and ground state.", "The ground state's band edges weren't searched for again with spin–orbit coupling, so its gap with that may be too wide.", "In r²SCAN, a gap as narrow as this crystal's is often half the real one, or less."], "on_the_method": {"known_error": "Our tests don't cover a spectrum that fails its checks."}}, "run_times": {"this_property": ["r²SCAN single point (24 atoms, 18 k-points): 8 s on 4 vCPUs (AMD EPYC).", "HSE06 single point with band energies, 3 runs (24 atoms, 20 k-points): from 27 s to 35 s (both of those: bands at 5 k-points) on 32 vCPUs (AMD EPYC), summing to 91 s.", "r²SCAN+SOC single point with band energies (24 atoms, 24 k-points, with a search for the band edges over many further k-points): 26 s on 16 vCPUs (AMD EPYC).", "r²SCAN+SOC ground state and band symmetries (24 atoms, 48 k-points): 11 min on 16 vCPUs (Intel Xeon).", "r²SCAN+SOC single point with independent-particle optics (24 atoms, 64 k-points, 512-point k-mesh for the optics, 688 bands): 45 min on 16 vCPUs (Intel Xeon).", "r²SCAN single point with independent-particle optics (24 atoms, 64 k-points, 512-point k-mesh for the optics, 344 bands): 3.2 min on 16 vCPUs (Intel Xeon).", "r²SCAN single point with independent-particle optics (24 atoms, 48 k-points, 24-point k-mesh for the optics, 344 bands, k·p interpolation between the k-points): 2.4 min on 4 vCPUs (AMD EPYC).", "Together these used 17 vCPU-hours."]}}